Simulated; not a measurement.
{"formula": "Ga3Al5", "space_group": "Fmmm", "property": "plasma frequency and Fermi velocity", "method": {"name": "r²SCAN", "program": "The DFT code and BoltzTraP2 26.3.1", "known_error": "In our tests on 28 metals, its plasma frequencies missed the measured ones by 13% in the median and were mostly too high, most of all in the magnets Fe and FeSn, at 1.7 and 2.6 times the measured."}, "notes": ["BoltzTraP2 interpolated the bands from 14659 irreducible k-points. The sums over the Fermi surface are at 300 K, without spin–orbit coupling. The plasma frequency is Drude's, unscreened. All electrons are taken to have one mean free path λ, which isn't calculated. Correlations that make electrons heavier are left out."], "values": {"plasma_frequency_eV": 11.82, "rms_fermi_velocity_1e5_m_per_s": 15.4, "resistivity_times_mean_free_path_1e-16_ohm_m2": 5.63, "lowest_plasma_frequency_eV": 11.65, "highest_plasma_frequency_eV": 11.93, "resistivity_times_mean_free_path_along_best_axis_1e-16_ohm_m2": 5.55, "resistivity_times_mean_free_path_along_worst_axis_1e-16_ohm_m2": 5.82}, "structure": {"cell": {"a": 5.767, "b": 7.865, "c": 11.54}, "sites": [["Ga", "4a", 0, 0, 0], ["Ga", "8i", 0, 0, 0.2526], ["Al", "4b", 0, 0, 0.5], ["Al", "16j", 0.25, 0.25, 0.1244]], "relaxed_in": "r²SCAN", "starting_structure": "a calculated one from the Alexandria database"}, "ground_state": {"method": "r²SCAN", "program": "dft", "energy_above_hull_meV_per_atom": 76, "magnetic_order": "none"}, "notes_on_the_results": {"notes": ["The plasma frequency is 11.93 eV along c, 11.90 along a and 11.65 along b, with a root mean square of 11.82. On their own k-mesh, these sums have 0.37 states per eV and atom at the Fermi level.", "The resistivity times λ is 5.55 × 10⁻¹⁶ Ω m² across the main axis and 5.82 along it, with a harmonic mean of 5.63."]}, "run_times": {"this_property": ["r²SCAN single point with band energies (8 atoms, 384 k-points, bands at 102 k-points): 14 s on 4 vCPUs (AMD EPYC).", "r²SCAN single point with band energies, 18 runs (8 atoms, 384 k-points): from 8 s (bands at 320 k-points) to 23 s (bands at 2,094 k-points) on 16 vCPUs (AMD EPYC), summing to 4.6 min.", "BoltzTraP2, band interpolation and Boltzmann transport, 4 runs (8 atoms, 9 bands): from 13 s (102 irreducible k-points) to 38 s (1,763 irreducible k-points) on 4 vCPUs (AMD EPYC), summing to 85 s.", "BoltzTraP2, band interpolation and Boltzmann transport, 2 runs (8 atoms, 9 bands): 2.4 min (5,067 irreducible k-points) and 15 min (14,659 irreducible k-points) on 32 vCPUs.", "Together these used 11 vCPU-hours."]}}